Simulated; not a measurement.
{"reaction": "BH2(NEtMe) → BH + HNEtMe", "what": "Reductive elimination of H–NEtMe from (ethylmethylamino)borane, in the gas", "ligands": {"NEtMe": "ethylmethylamido"}, "about": "Each species is calculated as one uncharged molecule in vacuum, in its lowest form found, whatever its form in a real solid, liquid or vapour. Molecules are chosen to fill series, and some have never been made.", "series": ["Reductive elimination of H–NEtMe from MH2(NEtMe), in the gas", "Reductive elimination of H–X from BH2X, in the gas"], "method": {"program": "The DFT code, in Gaussian basis sets, with all electrons and scalar relativity (X2C).", "structures": "Shapes, conformers and spins were searched with the learned potential OrbMol-v2. The lowest few of each spin were then relaxed in PBE0-D3(BJ), which also gave the harmonic vibrations. That used x2c-TZVPPall on C and H, and the energies' basis on other atoms.", "energies": "Single points on those structures, each with a search for lower electronic states, in x2c-TZVPPall (quadruple zeta from K on) with added diffuse functions, and with no counterpoise correction. Open shells are unrestricted, and so is a singlet where that lowers it. Each species has the spin that is lowest in ωB97M-V, which is the main method. ωB97M(2) is a double hybrid.", "CCSD(T)": "On restricted Hartree–Fock orbitals, in x2c-TZVPPall, plus MP2's change on going to x2c-QZVPPall with added diffuse functions. Hf to Hg instead have cc-pwCVTZ-PP and cc-pwCVQZ-PP, with core potentials. The valence is correlated, with any shells just under it, and the rest is frozen. It isn't extrapolated to a complete basis.", "thermal_terms": "An ideal gas at 1 bar, of rigid rotors with PBE0-D3(BJ)'s unscaled harmonic vibrations. The entropy of modes under about 100 cm⁻¹ is damped by Grimme's formula. Only one conformer counts, so entropies and free energies of floppy molecules are rough. All the methods share these terms, and the spin–orbit shift.", "charges_and_bond_orders": "Intrinsic charges and spin populations come from the DFT code's own form of intrinsic atomic orbitals, and bond orders are Wiberg–Mayer indices in similar orbitals.", "spin_orbit_coupling": "Only degenerate radicals' first-order lowering is counted, from their PBE0 orbitals, or for a free atom from the DFT code's built-in PBE atom."}, "check_against_measurements": "This reaction counts as unchecked, as the check had too few cases like it. On 16 measured enthalpies of reductive elimination (of H2, CH4, SiH4 or a halogen, mostly from groups 13 and 14), ωB97M-V is off by a mean of 11 kJ/mol (3.7%), and passes the marks that were set beforehand.", "check_of_the_search": "Of 139 random reactions that were searched again, with 2.5 times the effort and other random starts, 0 of 263 species and 2 of 32 saddles came out over 4 kJ/mol lower. The largest fall in a barrier was 41 kJ/mol (13%). The reaction enthalpies moved by a mean of 0.1 kJ/mol (0.04%). That leaves out 1 whose repeat hadn't ended.", "doubts": ["Some of these results are doubtful; see the notes after them."], "products_less_reactants": {"enthalpy_at_298_K_kJ_per_mol": {"ωB97M-V": 507.6, "PBE0-D3(BJ)": 527.4, "r²SCAN-D4": 528.6, "ωB97M(2)": 514.1, "CCSD(T)": 490.4}, "agreement": "The 5 values agree on its sign. They span 38 kJ/mol, or 8% of ωB97M-V's.", "its_parts_kJ_per_mol": {"ωB97M-V electronic energy": 520.1, "spin–orbit shift": 0.0, "PBE0-D3(BJ) zero-point energy": -18.5, "heating to 298 K": 6.0}, "PBE0-D3(BJ)_entropy_at_298_K_J_per_mol_K": 149, "ωB97M-V_Gibbs_energy_at_1_bar_kJ_per_mol": {"298 K": 463, "500 K": 432, "700 K": 401}, "D3(BJ)_dispersion's_part_of_PBE0's_value_kJ_per_mol": 6.3}, "barrier": {"path": "One step, in the reactant's spin, in which a hydrogen moves from the centre to the ligand, which leaves. No other mechanism was searched, and one may be faster.", "search": "It's the lowest found in 24 tries with the learned potential OrbMol-v2, refined in PBE0-D3(BJ). Only the potential's own saddle, which lies close by, was followed downhill to both sides.", "check_against_measurements": "This reaction counts as unchecked, as the check had too few cases like it. A check on 9 measured activation energies (of β-hydride elimination from alkyls of B, Al and Ga, and of the decay of SiH4, Si2H6 and GeH4) missed its marks, as only 5 gave a saddle in PBE0. With ωB97M-V added for such saddles, 9 of the same cases give one, and ωB97M-V is off by a mean of 10 kJ/mol (6.3%), and most on Si2H6, whose saddle lies under its products. Its changes between like molecules are 83% off, and too few are clear for a verdict.", "notes": ["In enthalpy the saddle lies below the separate products, so parting those takes more than this barrier."], "from_the_separate_reactants_to_the_saddle_without_tunnelling": {"enthalpy_at_298_K_kJ_per_mol": {"ωB97M-V": 436.6, "PBE0-D3(BJ)": 433.6, "r²SCAN-D4": 428.2, "ωB97M(2)": 443.2, "CCSD(T)": 434.4}, "agreement": "The 5 values agree on its sign. They span 15 kJ/mol, or 3% of ωB97M-V's.", "its_parts_kJ_per_mol": {"ωB97M-V electronic energy": 449.1, "spin–orbit shift": 0.0, "PBE0-D3(BJ) zero-point energy": -12.3, "heating to 298 K": -0.2}, "PBE0-D3(BJ)_entropy_at_298_K_J_per_mol_K": -2, "ωB97M-V_Gibbs_energy_at_1_bar_kJ_per_mol": {"298 K": 437, "500 K": 437, "700 K": 437}, "D3(BJ)_dispersion's_part_of_PBE0's_value_kJ_per_mol": -1.4}, "saddle_in_PBE0-D3(BJ)": {"imaginary_wavenumber_cm⁻¹": 1417, "breaking": [{"bond": "B–H", "length_Å": 1.463, "order": 0.41}, {"bond": "B–N", "length_Å": 1.52, "order": 1.09}], "forming": [{"bond": "N–H", "length_Å": 1.18, "order": 0.48}], "moving_hydrogen's_intrinsic_charge_e": 0.26, "centre's_intrinsic_charge_e": -0.34, "atoms_Å": "B 0.000 0.000 0.000; H 0.760 0.828 0.451; H 0.334 -1.413 0.176; C -0.369 0.197 3.258; C 0.329 -0.883 2.461; N -0.264 -1.006 1.109; C -1.456 -1.856 1.056; H -1.415 -0.049 3.446; H 0.122 0.330 4.223; H -0.323 1.145 2.720; H 1.381 -0.637 2.325; H 0.271 -1.850 2.967; H -1.248 -2.842 1.477; H -2.263 -1.388 1.618; H -1.759 -1.933 0.012"}}, "rates": {"method": "Transition-state theory for this one path, with no tunnelling or recrossing. It's capped where the step or its reverse would outrun the collisions of hard spheres 5 Å across. It's the forward rate alone, in the high-pressure limit, so a small molecule at a reactor's pressure can be far slower, and a surface far faster. The rates aren't checked against measurements, and an error of 10 kJ/mol changes one 8-fold at 300 °C. The methods share their entropies, whose error can be tenfold too, and isn't in the spread.", "200 °C": {"log10_of_the_rate_per_s": {"ωB97M-V": -38.1, "PBE0-D3(BJ)": -40.3, "r²SCAN-D4": -40.4, "ωB97M(2)": -38.8, "CCSD(T)": -36.2}, "spread_across_methods_in_powers_of_ten": 4.2, "in_ωB97M-V": {"set_by": "the products' parting", "ΔH_kJ_per_mol": 508, "log10_of_the_prefactor_of_exp(−ΔH/RT)_per_s": 18.0}}, "300 °C": {"log10_of_the_rate_per_s": {"ωB97M-V": -28.3, "PBE0-D3(BJ)": -30.1, "r²SCAN-D4": -30.2, "ωB97M(2)": -28.9, "CCSD(T)": -26.8}, "spread_across_methods_in_powers_of_ten": 3.5, "in_ωB97M-V": {"set_by": "the products' parting", "ΔH_kJ_per_mol": 508, "log10_of_the_prefactor_of_exp(−ΔH/RT)_per_s": 18.0}}, "400 °C": {"log10_of_the_rate_per_s": {"ωB97M-V": -21.5, "PBE0-D3(BJ)": -23.0, "r²SCAN-D4": -23.1, "ωB97M(2)": -22.0, "CCSD(T)": -20.6}, "spread_across_methods_in_powers_of_ten": 2.5, "in_ωB97M-V": {"set_by": "the products' parting", "ΔH_kJ_per_mol": 508, "log10_of_the_prefactor_of_exp(−ΔH/RT)_per_s": 18.0}}}, "species": [{"species": "BH2(NEtMe)", "name": "(ethylmethylamino)borane", "formula": "C3H10BN", "spin": "singlet", "starts_relaxed": {"by the learned potential": 32, "by DFT, until clearly higher": 2}, "in_PBE0-D3(BJ)": {"bonds_to_the_centre": [{"ligand": "H", "count": 2, "distances_Å": {"B–H": 1.197}, "bond_order": 0.98, "relaxed_force_constant_N_per_m": 368, "ligand's_intrinsic_charge_e": 0.0}, {"ligand": "NEtMe", "count": 1, "distances_Å": {"B–N": 1.384}, "bond_order": 1.46, "relaxed_force_constant_N_per_m": 691, "ligand's_intrinsic_charge_e": 0.04}], "angles_degrees": {"H–B–H": [122], "H–B–N": [119]}, "centre's_charge_e": {"intrinsic": -0.04, "Bader": 1.97}, "dipole_moment_D": 2.03, "highest_filled_level_eV": -7.39, "orbital_gap_eV": 7.19, "zero_point_energy_kJ_per_mol": 350.4, "entropy_at_298_K_J_per_mol_K": 331, "strongest_harmonic_infrared_bands_[cm⁻¹,km/mol]": [[1545, 77], [2564, 121], [2645, 147], [3025, 90], [3134, 59]], "atoms_Å": "B 0.000 0.000 0.000; H -0.556 -0.064 -1.058; H 1.006 0.632 0.151; C 0.693 -1.977 2.814; C 0.077 -0.651 2.403; N -0.535 -0.673 1.085; C -1.752 -1.452 1.004; H 1.459 -2.281 2.098; H 1.160 -1.886 3.796; H -0.050 -2.774 2.877; H -0.680 -0.353 3.138; H 0.843 0.123 2.395; H -1.570 -2.510 1.213; H -2.489 -1.091 1.729; H -2.172 -1.367 0.005"}}, {"species": "BH", "name": "boron monohydride", "formula": "HB", "spin": "singlet", "spins_tried": ["singlet", "triplet"], "starts_relaxed": {"by the learned potential": 18, "by DFT, until clearly higher": 2}, "in_PBE0-D3(BJ)": {"bonds_to_the_centre": [{"ligand": "H", "count": 1, "distances_Å": {"B–H": 1.234}, "bond_order": 1.0, "relaxed_force_constant_N_per_m": 301, "ligand's_intrinsic_charge_e": 0.01}], "centre's_charge_e": {"intrinsic": -0.01, "Bader": 0.68}, "dipole_moment_D": 1.41, "highest_filled_level_eV": -6.81, "orbital_gap_eV": 4.51, "zero_point_energy_kJ_per_mol": 14.1, "entropy_at_298_K_J_per_mol_K": 172, "strongest_harmonic_infrared_bands_[cm⁻¹,km/mol]": [[2352, 261]], "atoms_Å": "B 0.000 0.000 0.000; H -0.679 0.553 0.870"}}, {"species": "HNEtMe", "name": "ethylmethylamine", "formula": "C3H9N", "smiles": "CCNC", "spin": "singlet"}], "notes_on_the_results": {"doubts": ["The DFT code warned of the saddle in ωB97M-V (changed spin), so that method's value is less sure.", "The DFT code warned of the saddle in ωB97M(2) (changed spin), so that method's value is less sure.", "The DFT code warned of the saddle in r²SCAN-D4 (changed spin), so that method's value is less sure.", "The DFT code warned of BH in r²SCAN-D4 (unstable start), so that method's value is less sure."]}, "run_times": ["search over shapes, conformers and spins, with the learned potential OrbMol-v2, 3 runs (2 to 15 atoms): 12 to 38 s each on 4 vCPUs (AMD EPYC).", "PBE0-D3(BJ) relaxations and vibrations, in the DFT code, 3 runs (2 to 15 atoms): 19 to 79 s each on 4 vCPUs (AMD EPYC).", "single points in four functionals, with PBE0's charges and bond orders, in the DFT code, 4 runs (2 to 15 atoms): 21 to 179 s each on 4 vCPUs (AMD EPYC).", "CCSD(T) in a triple-zeta basis, and MP2 in a quadruple-zeta one, in the DFT code, 2 runs (15 atoms): 53 to 58 s each on 16 vCPUs (AMD EPYC).", "CCSD(T) in a triple-zeta basis, and MP2 in a quadruple-zeta one, in the DFT code (2 atoms): 8 s on 4 vCPUs (AMD EPYC).", "CCSD(T) in a triple-zeta basis, and MP2 in a quadruple-zeta one, in the DFT code (13 atoms): 26 s on 8 vCPUs (AMD EPYC).", "search for the saddle point, with the learned potential OrbMol-v2 (15 atoms): 166 s on 4 vCPUs (AMD EPYC).", "PBE0-D3(BJ) saddle search and vibrations, in the DFT code (15 atoms): 159 s on 4 vCPUs (AMD EPYC)."]}